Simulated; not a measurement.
{"formula": "Ag7SeF5", "space_group": "Cmcm", "property": "plasma frequency and Fermi velocity", "method": {"name": "r²SCAN", "program": "The DFT code and BoltzTraP2 26.3.1", "known_error": "In our tests on 28 metals, its plasma frequencies missed the measured ones by 13% in the median and were mostly too high, most of all in the magnets Fe and FeSn, at 1.7 and 2.6 times the measured."}, "notes": ["The remaining notes are on the crystal's structure and ground state.", "r²SCAN puts Cu's and Ag's filled d levels too high, so such a compound's gap is typically 1 to 2 eV too narrow, and can close."], "caution": "Some of these results are doubtful; see the notes after them.", "values": {"plasma_frequency_eV": null, "rms_fermi_velocity_1e5_m_per_s": null, "resistivity_times_mean_free_path_1e-16_ohm_m2": null}, "structure": {"cell": {"a": 4.017, "b": 9.262, "c": 21.33}, "sites": [["Ag", "4c", 0, 0.4375, 0.25], ["Ag", "8f", 0, 0.0677, 0.1144], ["Ag", "8f", 0, 0.2267, 0.6811], ["Ag", "8f", 0, 0.3497, 0.0291], ["Se", "4c", 0, 0.133, 0.25], ["F", "4a", 0, 0, 0], ["F", "8f", 0, 0.3002, 0.5768], ["F", "8f", 0, 0.4075, 0.134]], "relaxed_in": "r²SCAN", "starting_structure": "a calculated one from the Alexandria database"}, "ground_state": {"method": "r²SCAN", "program": "dft", "energy_above_hull_meV_per_atom": 23, "magnetic_order": "none"}, "notes_on_the_results": {"notes": ["BoltzTraP2 interpolated the bands from 13646 irreducible k-points. The sums over the Fermi surface are at 300 K, without spin–orbit coupling. The plasma frequency is Drude's, unscreened. All electrons are taken to have one mean free path λ, which isn't calculated. Correlations that make electrons heavier are left out. The figures below failed a check, so they are only a guide, and aren't given as values.", "The plasma frequency is 0.64 eV along a, 0.48 along b and 0.22 along c, with a root mean square of 0.48. The root-mean-square velocity is 3.24 × 10⁵ m/s. On their own k-mesh, these sums have 0.013 states per eV and atom at the Fermi level.", "The resistivity times λ is 463 × 10⁻¹⁶ Ω m² along a, 764 along b and 4200 along c, with a harmonic mean of 809. A product of over 999 isn't given as a value, since it is only rough, and the k-mesh's noise can make it far too low.", "With under 0.02 states per eV and atom at the Fermi level the sums are unsure, since the k-meshes may miss or misjudge such small pockets of carriers.", "The remaining notes are on the crystal's structure and ground state.", "The crystal's relaxation began in space group Cmc2_1 with 26 atoms in the primitive cell, and ended within 0.03 Å of the higher symmetry of space group Cmcm."]}, "run_times": {"this_property": ["r²SCAN single point with band energies, 52 runs (26 atoms, 96 k-points): from 35 s (bands at 124 k-points) to 12 min (bands at 505 k-points) on 16 vCPUs, summing to 4.1 h.", "BoltzTraP2, band interpolation and Boltzmann transport, 5 runs (26 atoms, 4 bands): from 2 s (54 irreducible k-points) to 17 s (1,828 irreducible k-points) on 4 vCPUs (AMD EPYC), summing to 29 s.", "BoltzTraP2, band interpolation and Boltzmann transport, 2 runs (26 atoms, 4 bands): 81 s (4,932 irreducible k-points) and 13 min (13,646 irreducible k-points) on 32 vCPUs.", "Together these used 73 vCPU-hours."]}}